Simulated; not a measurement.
{"formula": "Tl2Co3F8", "space_group": "C2/m", "property": "refractive index and optical absorption", "method": {"name": "r²SCAN+U+rVV10 by independent particles, moved to HSE06's gap, without excitons, local fields, phonons or spin–orbit coupling", "program": "dft", "known_error": "We have no test on magnets, and in our tests on 54 other crystals with direct gaps over 1.2 eV, it missed the refractive index measured below the gap by 3% on average."}, "notes": ["In a magnet one shift for all transitions is crude, and those within an ion's own shell, which colour many such crystals, are missing. Local fields would lower the index and the absorption most for light polarised perpendicular to its layers. In our tests on four layered semiconductors, that index less the one within the layers was 0.2 to 0.6 too high, so a large birefringence may be half the real one, and a small one many times too small or of the wrong sign. If p, d or f levels of Tl form a band edge, spin–orbit coupling mixes them, which can brighten a weak or forbidden transition, though not one that parity forbids, and can shrink the spread between polarisations.", "Spin–orbit coupling, which is left out, narrows the band gap by an estimated 0.13 eV, and may move the onsets by as much.", "The onsets share the error of HSE06's gap. In our tests on 44 magnetic insulators of 3d metals, HSE06 missed the measured gap, mostly an edge of absorption, by 0.7 eV on average, and was usually too wide.", "Coordinates of k are in the reciprocal axes of the conventional cell.", "The remaining notes are on the crystal's structure and ground state.", "In our tests on five chlorides and bromides, the gap in r²SCAN with a U was up to 1.5 eV too narrow. We have tested no fluoride, whose gap may be several eV too narrow.", "With spin–orbit coupling a gap in r²SCAN+U+rVV10 is usually too narrow, so it needn't be nearer the real one than the gap without.", "r²SCAN+U+rVV10 can choose the wrong magnetic order, or give one to a crystal that really has none."], "caution": "The crystal's structure or ground state is in some doubt; see the notes after the results.", "values": {"refractive_index_at_long_wavelengths": 1.68, "electronic_permittivity": 2.82, "refractive_index_at_589_nm": 1.71, "refractive_index_at_589_nm_by_polarisation": {"nearly perpendicular to the bc plane": 1.68, "at 7° from c": 1.71, "along b": 1.73}, "birefringence_at_long_wavelengths": 0.036, "birefringence_at_589_nm": 0.045, "abbe_number": 32, "onset_of_direct_absorption_at_1_per_μm_eV": 4.39, "onset_above_band_gap_eV": 0.19, "onset_of_direct_absorption_at_10_per_μm_eV": 5.26, "direct_absorption_at_589_nm_per_μm": 0, "efficiency_of_an_ideal_solar_cell_0.5_μm_thick_by_direct_absorption_percent": 0.0}, "structure": {"cell": {"a": 13.104, "b": 6.248, "c": 5.404, "beta": 108.46}, "sites": [["Tl", "4i", 0.2851, 0, 0.8302], ["Co", "2a", 0, 0, 0], ["Co", "4h", 0, 0.2548, 0.5], ["F", "4i", 0.0833, 0, 0.4005], ["F", "4i", 0.4057, 0, 0.5446], ["F", "8j", 0.0831, 0.2294, 0.884]], "relaxed_in": "r²SCAN+U+rVV10 (U = 2.3 eV on Co)", "starting_structure": "a calculated one from the Alexandria database"}, "ground_state": {"method": "r²SCAN+U+rVV10", "program": "dft", "energy_above_hull_meV_per_atom": 62, "magnetic_order": "ferromagnetic", "kind_of_order_is_decided_in_this_method": false}, "notes_on_the_results": {"notes": ["Every transition is moved up by 0.85 eV, which makes the least direct gap 4.38 eV, as in HSE06. The band gap in HSE06 is 4.20 eV, and without phonons nothing is absorbed between the two.", "The transition across r²SCAN+U+rVV10's least direct gap, at a point near k = (0.63, 0.41, −0.53), is weak: its Kane energy 2|p|²/m is 0.23 eV, as a mean over polarisations. The first transition at that point whose mean Kane energy is 1 eV or more lies 0.89 eV higher.", "Some polarisation reaches 1 per μm at 4.38 eV, and at 5.22 eV all of them do, a spread of 0.85 eV. The first polarisation lies along c and the last nearly perpendicular to the bc plane, 83° apart. In between, the strongest absorption falls back to 1.8 per μm, at 4.66 eV.", "Up to 11 eV, the mean ε₂, smoothed by 0.1 eV, has peaks of 2.3 at 6.0 eV, 2.4 at 7.6 eV and 2.6 at 8.8 eV.", "The remaining notes are on the crystal's structure and ground state.", "The magnetic order is undecided, since the lowest states are too close to rank with confidence.", "The gap depends on the order: in r²SCAN+U+rVV10 and on the same k-points, another state, with opposed spins and no net moment, has a gap that is 0.15 eV wider."]}, "run_times": {"this_property": ["HSE06 single point with band energies (13 atoms, 30 k-points, bands at 6 k-points, spin-polarised): 31 s on 16 vCPUs (AMD EPYC).", "r²SCAN+U+rVV10 single point with independent-particle optics (13 atoms, 192 k-points, 130 bands, k·p interpolation between the k-points, spin-polarised): 76 s on 16 vCPUs (AMD EPYC).", "r²SCAN+U+rVV10 single point with independent-particle optics (13 atoms, 192 k-points, 1 k-point for the optics, 40 empty bands, spin-polarised): 61 s on 16 vCPUs (AMD EPYC).", "Together these used 45 vCPU-minutes."]}}